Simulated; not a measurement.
{"conductor": "NbAs (TaAs type)", "space_group": "I4_1md (109)", "shape": "a free-standing (001) film whose faces are the two unlike sides of one cut, with the upper ending in Nb", "atoms_in_the_bare_cut's_repeat": "Nb10As10", "cover_on_the_upper_face": "F", "nominal_thickness_nm_at_r²SCAN's_lattice": 2.95, "series": ["The (001) films of NbAs (TaAs type) whose faces are the two unlike sides of one cut, with the upper ending in Nb, with F on the upper face", "Covers on the 2.95 nm (001) film of NbAs (TaAs type) whose faces are the two unlike sides of one cut, with the upper ending in Nb"], "about": "The ballistic conductance counts the channels that are open along the current, with the atoms at rest. It's the most that this perfect periodic structure could pass, with ideal contacts, and isn't a resistivity: a real line conducts far less once it's longer than a mean free path, and roughness can scatter its surface's states most.", "method": "Plane-wave PAW DFT in VASP, in r²SCAN, PBEsol, RPBE and PBEsol+SOC, at 450 eV, with the datasets F, As and Nb_pv, about 13 Å of vacuum and no dipole correction. The structure is r²SCAN's, and in PBEsol and RPBE it's scaled evenly to that method's own bulk volume, without being relaxed again. PBEsol+SOC adds spin–orbit coupling to PBEsol's converged potential, without further self-consistency. The self-consistent run, which gives the work function, has a Gaussian smearing of 0.06 eV, and k-points that span 60 Å or more. In its fixed potential we took the bands and their slopes at 829 k-points in r²SCAN, on a mesh that is 2 times as fine near the Fermi level. Our own script then continued each level linearly across its cell of that mesh, found the chemical potential at 300 K, and averaged the number of open channels over the electrons' energies. The bulk's values are calculated likewise, along the same direction, with our tests' finer mesh and shorter step, which may still leave them a few per cent too high. The nominal thickness is that of a layer that holds the conductor's atoms at the bulk's mean volume for an atom. The adsorption energy is over the bare film and half of a molecule of F2, at 0 K and with no zero-point energy, so a negative one binds. 1 fΩ m² is 10⁻¹⁵ Ω m², and one quantum is 77.5 µS.", "structure_found_by": "It's a flat cut through the crystal. It keeps r²SCAN's bulk lattice along its plane, in the shortest repeat. PBEsol relaxed all its atoms, both as cut and from a shaken start with no symmetry. The shaken one ended no lower, to within 7 meV, so r²SCAN then relaxed the other. Longer repeats and other packings weren't searched, so it needn't be the lowest form, and a real film might reconstruct or break up. One F atom in each repeat was then set on the upper face at 6 places in turn, and the whole film was shaken and relaxed in PBEsol. Those ended up to 0.19 eV apart, and r²SCAN relaxed the lowest, in any symmetry that it nearly had and that cost it no energy. It did the same for the next that was over 0.02 eV higher, and this is the lower of the two. Other coverages, other orders and starts beneath the face weren't tried. The cover has one atom in each repeat of the bare film, or 8.3 per nm². It's perfectly ordered, so it changes the bands but scatters nothing. Its atoms lie 3.5 Å apart, in rows that are 3.5 Å apart and run at 0° to [010] and 90° to [100]. r²SCAN's relaxation has 0.1 eV of smearing, and k-points that span 40 Å or more. With those it also tried a start with parallel moments and one with mixed signs. No moment of 0.1 μB stayed that lowers the cell by 3 meV, so the final runs start with no spin. The bare film, with which it's compared, is magnetic.", "tests": "Our sums gave free electrons' exact conductance within 1% in one, two and three dimensions, but they can miscount at a node or a small gap, usually upwards, unless the mesh there is very fine. Several metals' bulk conductances are within about 1% of those that a second code, our DFT code, gave by another method, and CoSi's and CuAl2's within 3%. A finer mesh moved most tested bulks' by at most about 1%. In seven films, of Cu, Ru, Mo, NiAl, MoP, CoSi and NbAs, a cutoff of 600 eV, 5 Å more vacuum, denser k-points or a finer mesh for the bands moved r²SCAN's conductance by at most 1.1%, its excess energy by 0.4% and its work function by 0.03 eV (0.7%). ", "lab_check": "The conductance hasn't been checked against measurements. The work functions missed our check, on 24 clean faces of ten elements, in films of 1.5 nm or more, against Derry, Kern and Worth's recommended values (as arXiv:1902.07811 quotes them). On average r²SCAN's were 0.28 eV (5.9%) off, PBEsol's 0.20 eV (4.2%) and RPBE's 0.41 eV (8.7%), mostly too low, where our mark was 5%. Their changes between faces were 38 to 43% off, against a mark of 35%, though about 89% had the right sign.", "doubts": ["Some of these results are doubtful; see the notes after them."], "results": {"r²SCAN": {"ballistic_conductance_along": {"[010]": {"in_quanta_of_2e2_over_h_per_nm_of_width": 5.16, "per_area_of_the_cross_section_per_fOhm_m2": 0.136, "the_bulk's_per_fOhm_m2": 0.0468, "over_the_bulk's": 2.9, "over_the_bare_film's": 0.804, "quanta_with_the_chemical_potential_shifted_by_eV": {"-0.2": 9.29, "-0.1": 7.17, "+0.1": 4.28, "+0.2": 4.57}, "conductivity_over_the_bulk's_if_all_states_had_one_lifetime": 1.99}, "[100]": {"in_quanta_of_2e2_over_h_per_nm_of_width": 8.68, "per_area_of_the_cross_section_per_fOhm_m2": 0.228, "the_bulk's_per_fOhm_m2": 0.0468, "over_the_bulk's": 4.88, "over_the_bare_film's": 1.38, "quanta_with_the_chemical_potential_shifted_by_eV": {"-0.2": 13.7, "-0.1": 11.7, "+0.1": 6.34, "+0.2": 6.2}, "conductivity_over_the_bulk's_if_all_states_had_one_lifetime": 4.16}}, "density_of_states_at_the_chemical_potential_per_eV_and_atom_of_the_conductor": 0.241, "the_bulk's_density_of_states": 0.0445, "mean_of_the_two_faces'_work_functions_eV": 5.5, "adsorption_energy_eV_per_atom": -4.64}, "PBEsol": {"lengths_scaled_by": 0.9915, "ballistic_conductance_along": {"[010]": {"in_quanta_of_2e2_over_h_per_nm_of_width": 5.83, "per_area_of_the_cross_section_per_fOhm_m2": 0.155, "the_bulk's_per_fOhm_m2": 0.0501, "over_the_bulk's": 3.09, "over_the_bare_film's": 0.656, "quanta_with_the_chemical_potential_shifted_by_eV": {"-0.2": 10.2, "-0.1": 8.02, "+0.1": 4.84, "+0.2": 5.27}, "conductivity_over_the_bulk's_if_all_states_had_one_lifetime": 2.09}, "[100]": {"in_quanta_of_2e2_over_h_per_nm_of_width": 9.32, "per_area_of_the_cross_section_per_fOhm_m2": 0.247, "the_bulk's_per_fOhm_m2": 0.0501, "over_the_bulk's": 4.94, "over_the_bare_film's": 1.03, "quanta_with_the_chemical_potential_shifted_by_eV": {"-0.2": 14.2, "-0.1": 12.3, "+0.1": 6.25, "+0.2": 6.25}, "conductivity_over_the_bulk's_if_all_states_had_one_lifetime": 3.92}}, "density_of_states_at_the_chemical_potential_per_eV_and_atom_of_the_conductor": 0.27, "the_bulk's_density_of_states": 0.0483, "mean_of_the_two_faces'_work_functions_eV": 5.38, "adsorption_energy_eV_per_atom": -4.55}, "RPBE": {"lengths_scaled_by": 1.0074, "ballistic_conductance_along": {"[010]": {"in_quanta_of_2e2_over_h_per_nm_of_width": 5.45, "per_area_of_the_cross_section_per_fOhm_m2": 0.142, "the_bulk's_per_fOhm_m2": 0.0495, "over_the_bulk's": 2.88, "over_the_bare_film's": 0.715, "quanta_with_the_chemical_potential_shifted_by_eV": {"-0.2": 10.0, "-0.1": 7.56, "+0.1": 4.6, "+0.2": 5.25}, "conductivity_over_the_bulk's_if_all_states_had_one_lifetime": 1.98}, "[100]": {"in_quanta_of_2e2_over_h_per_nm_of_width": 8.76, "per_area_of_the_cross_section_per_fOhm_m2": 0.229, "the_bulk's_per_fOhm_m2": 0.0495, "over_the_bulk's": 4.62, "over_the_bare_film's": 1.22, "quanta_with_the_chemical_potential_shifted_by_eV": {"-0.2": 14.0, "-0.1": 12.1, "+0.1": 6.14, "+0.2": 6.67}, "conductivity_over_the_bulk's_if_all_states_had_one_lifetime": 3.79}}, "density_of_states_at_the_chemical_potential_per_eV_and_atom_of_the_conductor": 0.276, "the_bulk's_density_of_states": 0.0529, "mean_of_the_two_faces'_work_functions_eV": 5.27, "adsorption_energy_eV_per_atom": -4.22}, "PBEsol+SOC": {"lengths_scaled_by": 0.9915, "ballistic_conductance_along": {"[010]": {"in_quanta_of_2e2_over_h_per_nm_of_width": 5.65, "per_area_of_the_cross_section_per_fOhm_m2": 0.15, "the_bulk's_per_fOhm_m2": 0.0419, "over_the_bulk's": 3.57, "quanta_with_the_chemical_potential_shifted_by_eV": {"-0.2": 10.1, "-0.1": 7.79, "+0.1": 4.52, "+0.2": 5.18}, "conductivity_over_the_bulk's_if_all_states_had_one_lifetime": 2.59}, "[100]": {"in_quanta_of_2e2_over_h_per_nm_of_width": 9.0, "per_area_of_the_cross_section_per_fOhm_m2": 0.239, "the_bulk's_per_fOhm_m2": 0.0419, "over_the_bulk's": 5.69, "quanta_with_the_chemical_potential_shifted_by_eV": {"-0.2": 14.1, "-0.1": 12.0, "+0.1": 6.1, "+0.2": 6.19}, "conductivity_over_the_bulk's_if_all_states_had_one_lifetime": 4.96}}, "density_of_states_at_the_chemical_potential_per_eV_and_atom_of_the_conductor": 0.269, "the_bulk's_density_of_states": 0.0473}}, "agreement_on_the_conductance_per_area": {"[010]": {"range_across_methods_as_percent_of_their_mean": 13, "it_is": "above the bulk's in every method"}, "[100]": {"range_across_methods_as_percent_of_their_mean": 8, "it_is": "above the bulk's in every method"}}, "inside_the_film": {"about": "In r²SCAN. The shares of the conductance along [010] weigh each state by its projections on the atoms' spheres, which favour d orbitals.", "layers": 20, "spacings_of_the_top_layers_in_the_bulk_and_here_A": [[0.968, 1.009], [1.978, 1.952], [0.968, 0.982]], "the_cover": {"atoms_per_nm2": 8.3, "height_over_the_conductor's_highest_atom_A": 1.42, "bonds_within_1.25_times_its_shortest_A": {"Nb": [2.24, 2.24]}, "percent_of_the_conductance": 1.0}, "percent_of_the_conductance_by_layer_from_the_top": [["Nb", 14.7], ["As", 1.2], ["Nb", 11.1], ["As", 1.0], ["Nb", 6.0], ["As", 0.7], ["Nb", 4.1], ["As", 0.5], ["Nb", 3.2], ["As", 0.5], ["Nb", 4.1], ["As", 0.7], ["Nb", 5.1], ["As", 1.3], ["Nb", 8.5], ["As", 1.4], ["Nb", 8.9], ["As", 2.1], ["Nb", 12.6], ["As", 11.4]], "surface_states": {"about": "States with over three quarters of their weight within 5 Å of the outermost atoms. We haven't tested which of them are topological.", "percent_of_the_conductance": 40, "percent_of_the_atoms_that_lie_there": 38}}, "structure_in_r²SCAN": {"repeat_A": [[3.4692, 0.0, 0.0], [0.0, 3.4692, 0.0]], "currents'_directions": {"[010]": [1.0, 0.0, 0.0], "[100]": [0.0, -1.0, 0.0]}, "atoms_A": [["As", 1.741, 0.029, 7.422], ["Nb", 0.006, 1.763, 8.42], ["As", 1.74, 1.763, 10.401], ["Nb", 0.005, 0.029, 11.39], ["As", -0.001, 1.763, 13.366], ["Nb", 1.732, 0.029, 14.342], ["As", -0.006, 0.029, 16.32], ["Nb", 1.728, 1.763, 17.293], ["As", 1.712, 0.029, 19.271], ["Nb", -0.025, 1.763, 20.242], ["As", 1.703, 1.763, 22.22], ["Nb", -0.033, 0.029, 23.191], ["As", -0.055, 1.763, 25.169], ["Nb", 1.678, 0.029, 26.139], ["As", -0.06, 0.029, 28.117], ["Nb", 1.674, 1.763, 29.087], ["As", 1.67, 0.029, 31.063], ["Nb", -0.065, 1.763, 32.046], ["As", 1.669, 1.763, 33.998], ["Nb", -0.066, 0.029, 35.007], ["F", 1.668, 0.029, 36.422]]}, "notes_on_the_results": {"doubts": ["Of the bare film. It has moments in r²SCAN, unlike the bulk in these runs. r²SCAN tends to overestimate a metal's moments, so they may be too large or spurious."]}, "run_times": ["r²SCAN relaxation of a bulk crystal, in VASP, 2 runs (4 atoms): 49 to 277 s each on 16 vCPUs (AMD EPYC).", "r²SCAN bands of a bulk crystal, in VASP (4 atoms): 8,225 s on 32 vCPUs (AMD EPYC).", "PBEsol relaxation of a bulk crystal, in VASP, 2 runs (4 atoms): 22 to 97 s each on 16 vCPUs (AMD EPYC, Intel Xeon).", "PBEsol bands of a bulk crystal, in VASP (4 atoms): 2,937 s on 32 vCPUs (AMD EPYC).", "RPBE relaxation of a bulk crystal, in VASP, 2 runs (4 atoms): 27 to 112 s each on 16 vCPUs (AMD EPYC, Intel Xeon).", "RPBE bands of a bulk crystal, in VASP (4 atoms): 5,113 s on 32 vCPUs (AMD EPYC).", "PBEsol bands with spin–orbit coupling of a bulk crystal, in VASP (4 atoms): 16,429 s on 32 vCPUs (AMD EPYC).", "PBEsol relaxation of a film, in VASP, 10 runs (20 to 21 atoms): 413 to 7,102 s each on 16 vCPUs (AMD EPYC, Intel Xeon).", "r²SCAN relaxation of a film, in VASP, 4 runs (20 to 21 atoms): 5,218 to 10,023 s each on 16 vCPUs (AMD EPYC).", "r²SCAN single point of a film, in VASP, 8 runs (20 to 21 atoms): 2,133 to 10,058 s each on 16 vCPUs (AMD EPYC, Intel Xeon).", "r²SCAN bands of a film, in VASP, 2 runs (20 to 21 atoms): 15,603 to 41,523 s each on 16 vCPUs (AMD EPYC, Intel Xeon).", "r²SCAN single point of a bulk crystal, in VASP (4 atoms): 92 s on 16 vCPUs (AMD EPYC).", "PBEsol bands of a film, in VASP, 2 runs (20 to 21 atoms): 5,555 to 6,584 s each on 16 vCPUs (AMD EPYC).", "PBEsol single point of a film, in VASP, 2 runs (20 atoms): 2,685 to 2,775 s each on 16 vCPUs (AMD EPYC).", "PBEsol single point of a bulk crystal, in VASP (4 atoms): 50 s on 16 vCPUs (AMD EPYC).", "RPBE bands of a film, in VASP, 2 runs (20 to 21 atoms): 9,849 to 10,005 s each on 16 vCPUs (AMD EPYC, Intel Xeon).", "RPBE single point of a film, in VASP, 2 runs (20 atoms): 2,323 to 2,326 s each on 16 vCPUs (AMD EPYC).", "RPBE single point of a bulk crystal, in VASP (4 atoms): 41 s on 16 vCPUs (AMD EPYC).", "PBEsol relaxation of a film, in VASP, which ended unfinished, 3 runs (21 atoms): 5,592 to 7,972 s each on 16 vCPUs (AMD EPYC, Intel Xeon).", "r²SCAN relaxation of a film, in VASP, which ended unfinished (21 atoms): 18,277 s on 16 vCPUs (AMD EPYC).", "r²SCAN relaxation of a molecule, in VASP, 2 runs (2 atoms): 22 to 31 s each on 16 vCPUs (AMD EPYC).", "r²SCAN single point of a molecule, in VASP (2 atoms): 42 s on 16 vCPUs (AMD EPYC).", "PBEsol relaxation of a molecule, in VASP, 2 runs (2 atoms): 6 to 47 s each on 16 vCPUs (AMD EPYC).", "PBEsol single point of a molecule, in VASP (2 atoms): 12 s on 16 vCPUs (AMD EPYC).", "RPBE relaxation of a molecule, in VASP, 2 runs (2 atoms): 8 to 17 s each on 16 vCPUs (AMD EPYC).", "RPBE single point of a molecule, in VASP (2 atoms): 12 s on 16 vCPUs (AMD EPYC).", "PBEsol bands with spin–orbit coupling of a film, in VASP (21 atoms): 34,699 s on 16 vCPUs (Intel Xeon)."]}